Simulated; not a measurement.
{"step": "ring-C5* → CCCCC*", "abbreviations": {"ring-C5": "a ring of bare carbon atoms, C5"}, "face": "Ir(211)", "about": "Part of a survey of atoms and small clusters of C, B, Si and P, some with N or O, which a precursor or co-reactant might leave in the thermal atomic layer deposition of Ir on itself. The slab was cut from the crystal at rev-vdW-DF2's lattice (a = 3.859 Å), and is 8.5 Å thick, with its lowest 50% of atoms held. It has (111) terraces three atoms wide, between (100) steps. In rev-vdW-DF2's tests of this slab with Cl, CO and an adatom, a finer k-mesh than the energies' moved an energy of adsorption by up to 0.008 eV (0.4%), a wider cell (where the site was the same) by 0.009 eV (0.5%), and more held layers by 0.02 eV (1.2%), where the percentages are of those energies' mean size.", "method": "Plane-wave PAW DFT in our DFT code. rev-vdW-DF2 made the structures and vibrations, from starts that learned potentials proposed, and r²SCAN+rVV10, optB88-vdW and RPBE are single points on those structures. optB88-vdW is close kin to rev-vdW-DF2, so their agreement shows little, and RPBE has no dispersion, so it binds large fragments too weakly. A star marks what is adsorbed. Each fragment is alone in its cell on a clean face, where a film that grows is crowded and rough. Energies are electronic, with no zero-point energy unless they say so. The slab is Ir72, with its lowest 36 atoms held, in a cell of 1.09 nm² by 22.5 Å, with a dipole correction. Its k-mesh is 2×2 shifted for structures and 3×3 shifted for energies, which are extrapolated from a Gaussian smearing of 0.2 eV. Each energy had a search for lower electronic states. rev-vdW-DF2's also tested for a magnet, and the other methods have spin only where it found one. Wavenumbers are with the slab held still, so by the reduced mass the stretch of a bond to one of its atoms is too low, by up to about half where that atom is much the lighter. Reactants and products are each at their lowest found, and apart, from runs that aren't among those timed here. Atoms count as bonded within 1.22 times the sum of their covalent radii plus 0.1 Å, and hollows of different stacking aren't told apart.", "search": "The learned potential PET-MAD began 18 scans and 40 guesses with the bonds half made, and refined the lowest, which it also tried at 24 other places. Another learned potential climbed from 32 copies of the lowest tops. DFT tried 2 of the lowest paths, and a lower one may exist. Moves between sites and conformers are taken to be faster than the step. One calculator jumped between all these structures, which is the likely cause of any warning on its trajectory's energy.", "known_errors": ["Against 15 barriers of small molecules on Ru, Rh, Ir and NiAl, derived from measurements (three are those of functionals that match molecular beams, one of them RPBE), the mean absolute error was 0.41 eV (46% of the mean size) in rev-vdW-DF2, 0.50 (55%) in r²SCAN+rVV10, 0.35 (39%) in optB88-vdW and 0.16 (18%) in RPBE. On average rev-vdW-DF2 put the 7 from the gas 0.56 eV (77%) too low, the 5 splittings on the surface 0.29 eV (31%) too low and the 3 recombinations 0.28 eV (22%) too high. In rev-vdW-DF2, 29 differences between them of over 0.2 eV (0.87 on average) were 58% off, and 86% had the right sign. So rev-vdW-DF2 missed our pass mark (0.2 eV and 25%, with differences under 50% off and 85% right in sign). RPBE met it. Trends between faces are barely tested. No measured case had a halogen, a precursor or a large ligand, or was on Mo or a silicide.", "No measured case had B, Si, P, a bare cluster or a C–C scission, and the error in an energy of formation grows with each atom.", "A random 162 steps were searched again on PET-MAD alone, about three times as hard and from another seed. In rev-vdW-DF2 its top was over 0.1 eV lower (about 14% of a typical barrier) in 24, and that much higher in 11. Only 10 of the lower ones were converged saddles that lead to the products, and those were at most 0.5 eV lower.", "As a test of the program alone, VASP made r²SCAN+rVV10 single points on the same structures for 1099 steps of smaller fragments without spin. Its barriers differed from our DFT code's by a mean 0.004 eV (0.6% of their mean size), and by at most 0.03."], "outcome": "The top is a saddle that was converged on DFT's forces, with a negative curvature along its mode. DFT relaxations from its two sides gave the structures before and after it. Those could stop at 0.05 eV/Å, so either may be a shelf and no true minimum.", "top_above_the_reactants_eV": {"rev-vdW-DF2": 0.64, "r²SCAN+rVV10": 0.65, "optB88-vdW": 0.68, "RPBE": 0.67, "range": "0.04 eV, 6% of their mean size (0.04 eV without RPBE)"}, "reaction_energy_eV": {"rev-vdW-DF2": -1.39, "r²SCAN+rVV10": -1.46, "optB88-vdW": -1.62, "RPBE": -1.65, "range": "0.26 eV, 17% of their mean size (0.23 eV without RPBE)", "signs": "agree"}, "rates": {"about": "By transition-state theory, at kT/h over the highest in free energy of the top and the two sides, with no tunnelling, diffusion or count of equivalent paths. Where two fragments meet, a constant is per site, and is to be multiplied by both coverages. The adsorbate's atoms vibrate harmonically on a rigid slab, with imaginary modes and those under 50 cm⁻¹ raised to that, which understates the entropy of what is loosely bound.", "°C": [200, 300, 400], "forward": {"rev-vdW-DF2_zero_point_change_to_the_top_eV": -0.07, "rev-vdW-DF2_prefactor_over_the_top_at_300_°C_per_s": "1.5e+13", "log10_rate_constant_per_s": {"rev-vdW-DF2": [7.0, 8.2, 9.0], "r²SCAN+rVV10": [7.0, 8.1, 8.9], "optB88-vdW": [6.6, 7.8, 8.7], "RPBE": [6.7, 7.9, 8.8], "range": [0.4, 0.4, 0.3], "range_without_RPBE": [0.4, 0.4, 0.3]}}, "backward": {"rev-vdW-DF2_zero_point_change_to_the_top_eV": -0.05, "rev-vdW-DF2_prefactor_over_the_top_at_300_°C_per_s": "9.8e+11", "log10_rate_constant_per_s": {"rev-vdW-DF2": [-9.1, -5.4, -2.9], "r²SCAN+rVV10": [-9.9, -6.1, -3.4], "optB88-vdW": [-12.0, -7.9, -4.9], "RPBE": [-12.2, -8.0, -5.0], "range": [3.1, 2.6, 2.1], "range_without_RPBE": [2.9, 2.5, 2.0]}}}, "in_rev-vdW-DF2": {"apart": {"ring-C5*": "C to 2 Ir (×4); C to 1 Ir", "CCCCC*": "C to 3 Ir; C to 1 Ir; C to 2 Ir"}, "along_the_path": {"before": {"eV_against_the_top_on_the_structures_mesh": -0.63, "parting_C2–C3_Å": 1.48, "bonded": "C to 2 Ir (×4); C to 1 Ir"}, "top": {"eV_against_the_top_on_the_structures_mesh": 0.0, "parting_C2–C3_Å": 1.92, "bonded": "C to 2 Ir (×4); C to 1 Ir"}, "after": {"eV_against_the_top_on_the_structures_mesh": -1.71, "parting_C2–C3_Å": 2.9, "bonded": "C to 2 Ir (×2); C to 3 Ir (×2); C to 1 Ir"}}, "at_the_top": {"bonds_to_the_slab_Å": {"C1–Ir(s)": [2.12, 2.33], "C2–Ir(s)": [2.01, 2.09], "C3–Ir(s)": [2.01, 2.09], "C4–Ir(s)": [2.12, 2.33], "C5–Ir(s)": [1.93]}, "own_bonds_Å": {"C1–C2": 1.46, "C2–C3": 1.92, "C3–C4": 1.46, "C1–C5": 1.46, "C4–C5": 1.46}, "bader_charge_e": -1.08, "bader_charges_e": {"C1": -0.15, "C2": -0.31, "C3": -0.3, "C4": -0.15, "C5": -0.18}, "work_function_eV": {"clean": 5.53, "with_it": 5.63}, "d_band_centre_of_the_bonded_atoms_when_clean_eV": -2.08, "largest_move_of_a_slab_atom_Å": 0.25, "wavenumbers_cm-1": "653i 215 322 335 406 417 523 532 590 632 720 879 986 989 1022", "structure_Å": "C1 0.00 0.00 1.00; C2 1.03 0.81 0.35; C3 2.52 -0.40 0.35; C4 1.94 -1.58 1.00; C5 0.64 -1.19 1.55; Ir(s) -1.93 -0.11 0.13; Ir(s) -0.12 -2.12 0.03; Ir(s) 1.49 -0.15 -1.46; Ir(s) 1.77 2.45 -0.56; Ir(s) 3.98 0.64 -0.55; Ir(s) 2.22 -3.50 0.13"}}, "run_times": ["a search for a fragment's poses with the learned potential PET-MAD (77 atoms): 546 s on 16 vCPUs (AMD EPYC).", "a search for a step's saddles with the learned potential PET-MAD (77 atoms): 708 s on 16 vCPUs (AMD EPYC).", "rev-vdW-DF2 search for a saddle and its ends in our DFT code, with the learned potential PET-MAD choosing the steps (77 atoms): 519 s on 16 vCPUs (AMD EPYC).", "rev-vdW-DF2 relaxation of a slab in our DFT code (72 atoms): 37 s on 16 vCPUs (AMD EPYC).", "rev-vdW-DF2 single point on a slab in our DFT code, with a search for lower electronic states, 3 runs (72 to 77 atoms): 26 to 511 s each on 16 vCPUs (AMD EPYC, Intel Xeon).", "r²SCAN+rVV10 single point on a slab in our DFT code, with a search for lower electronic states, 2 runs (72 to 77 atoms): 158 to 165 s each on 16 vCPUs (AMD EPYC).", "optB88-vdW single point on a slab in our DFT code, with a search for lower electronic states, 2 runs (72 to 77 atoms): 40 to 44 s each on 16 vCPUs (AMD EPYC).", "RPBE single point on a slab in our DFT code, with a search for lower electronic states, 2 runs (72 to 77 atoms): 47 to 73 s each on 16 vCPUs (AMD EPYC, Intel Xeon).", "searches for saddles and their ends with a learned potential, and not DFT (77 atoms): 18 s on one shared H100.", "rev-vdW-DF2 force constants of an adsorbate by finite differences in our DFT code (77 atoms): 446 s on 16 vCPUs (AMD EPYC)."]}